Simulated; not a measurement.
{"formula": "Cu2HgSiSe2S2", "space_group": "C2", "property": "surface energy and band edges", "of": {"face": "(0 0 1)", "termination": "half a plane of Hg, with Se at 0.73 Å beneath it as cut"}, "method": {"name": "r²SCAN on a slab", "program": "dft"}, "notes": ["The cut leaves half of one plane on each side, and a face that ends in a whole plane can have very different values.", "The cut breaks 6.0 Cu–Se (2.45 Å), 3.0 Hg–S (2.61 Å) and 3.0 Hg–Se (2.66 Å) bonds per nm², for the two new faces together.", "The slab is bare and stoichiometric. A learned potential (PET-OMat) chose its cut and starting positions, from which r²SCAN relaxed it, with its middle held.", "The values leave out spin–orbit coupling.", "The remaining notes are on the crystal's structure and ground state.", "r²SCAN puts Cu's and Ag's filled d levels too high, so such a compound's gap is typically 0.6 to 1.1 eV too narrow, and can close."], "caution": "Some of these results are doubtful; see the notes after them.", "values": {"surface_energy_J_per_m2": null, "ionisation_energy_eV": null, "electron_affinity_eV": null}, "structure": {"cell": {"a": 11.9, "b": 5.605, "c": 5.613, "beta": 117.3}, "sites": [["Cu", "4c", 0.2502, 0, 0.2799], ["Hg", "2a", 0, 0.506, 0], ["Si", "2b", 0, 0.0208, 0.5], ["Se", "4c", 0.1362, 0.79, 0.8533], ["S", "4c", 0.1277, 0.2273, 0.4072]], "relaxed_in": "r²SCAN", "starting_structure": "a calculated one from the Open Quantum Materials Database", "slab": {"atoms": 80, "thickness_A": 24.9, "surface_cell": {"a": 5.61, "b": 11.9, "gamma": 90.0}}}, "ground_state": {"method": "r²SCAN", "program": "dft", "energy_above_hull_meV_per_atom": 21, "magnetic_order": "none"}, "notes_on_the_results": {"notes": ["More than 3.5 Å below the face, neighbouring atoms move 0.5 Å against each other as the slab relaxes, so it may no longer be a piece of this crystal. So its figures are unreliable, and none is given as a value."], "on_the_method": {"known_error": "None applies, since it gives no value."}}, "run_times": {"this_property": ["The learned potential PET-OMat, first guess at the structure, which DFT may not use (8 atoms): 11 s on 4 vCPUs (AMD EPYC).", "The learned potential PET-OMat, screening and relaxations of candidate slabs, 3 runs (at most 128 atoms): from 58 s (1 face) to 5.6 min (15 faces) on 16 vCPUs, summing to 7.5 min.", "r²SCAN relaxation in a fixed cell (24 atoms, 16 k-points, cell with vacuum, 5 steps): 88 s on 4 vCPUs (Intel Xeon 6975P-C).", "r²SCAN relaxation in a fixed cell, 7 runs (cell with vacuum): from 33 s (32 atoms, 16 k-points, 5 steps) to 3.2 min (80 atoms, 12 k-points, 6 steps) on 16 vCPUs, summing to 13 min.", "r²SCAN single point, 8 runs: from 16 s (8 atoms, 175 k-points) to 2.0 min (16 atoms, 105 k-points) on 4 vCPUs, summing to 6.3 min.", "r²SCAN single point, 20 runs: from 15 s (32 atoms, 25 k-points, cell with vacuum) to 6.3 min (80 atoms, 54 k-points, cell with vacuum) on 16 vCPUs, summing to 34 min.", "r²SCAN single point (48 atoms, 15 k-points, cell with vacuum): 4 s on one H100 GPU.", "r²SCAN single point with band energies, 4 runs (cell with vacuum): from 59 s (32 atoms, 25 k-points, bands at 28 k-points) to 4.0 min (80 atoms, 15 k-points, bands at 17 k-points) on 16 vCPUs (AMD EPYC), summing to 11 min.", "r²SCAN single point with band energies (8 atoms, 5×5×5 k-mesh, bands at 1 k-point): 17 s on 4 vCPUs (AMD EPYC).", "HSE06 single point with band energies (8 atoms, 5×5×5 k-mesh, bands at 5 k-points): 44 s on 16 vCPUs (AMD EPYC).", "HSE06 single point, 3 runs (cell with vacuum): from 68 s (24 atoms, 9 k-points) to 2.9 min (48 atoms, 6 k-points) on 16 vCPUs (AMD EPYC), summing to 6.8 min.", "Together these used 20 vCPU-hours and 4 s of an H100.", "These runs were for 6 cuts of its faces together."]}}